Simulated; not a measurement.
{"formula": "ZnGa2O4", "space_group": "Imma", "property": "point defect", "of": {"defect": "interstitial O"}, "method": {"name": "r²SCAN supercell at one k-point, searched from several starting structures in PBEsol, corrected for its size, and set against HSE06's band edges", "program": "VASP 6.6.1, with our DFT code for the band edges and the permittivity, and pydefect 0.10.1 for the correction"}, "notes": ["Charges from 0 to −2 were calculated, in a supercell of 84 atoms whose images lie 10.2 Å apart. There, at one mean-value k-point, away from Γ, VASP relaxed eleven defect structures with PBEsol, and then, with r²SCAN, the best at each charge that the defect held. A relaxation stops, often at its first step in the second functional, once it is predicted to gain under 4 meV more in the first or 8 meV in the second, and that gain is counted. One that runs out of steps may have up to 50 meV left. The size correction (after Kumagai and Oba) uses a static permittivity of 10.8 to 11.9 by axis.", "O₂ is taken as no richer than at 1000 K and 1 bar, and all else is at 0 K.", "The remaining notes are on the crystal's structure and ground state.", "The gap of an oxide of Zn, Cd, In or tetravalent Sn in r²SCAN is often half the real one."], "caution": "Some of these results are doubtful; see the notes after them.", "structure": {"cell": {"a": 5.811, "b": 5.934, "c": 8.328}, "sites": [["Zn", "4c", 0.25, 0.25, 0.25], ["Ga", "4a", 0, 0, 0], ["Ga", "4e", 0, 0.25, 0.6347], ["O", "8h", 0, 0.005, 0.2354], ["O", "8i", 0.2352, 0.25, 0.9979]], "relaxed_in": "r²SCAN", "starting_structure": "a guess, made by putting other elements into another crystal's structure, and relaxing or resizing it with learned potentials"}, "values": {"host_band_gap_eV": 3.36, "stable_charges": [0, -1, -2], "further_charges_may_be_stable": true, "transition_levels": [{"charges": "0/-1", "above_valence_band_eV": 2.54, "below_conduction_band_eV": 0.82}, {"charges": "-1/-2", "above_valence_band_eV": 2.77, "below_conduction_band_eV": 0.59}], "formation_energy_with_fermi_level_at_valence_band_top_eV": {"0": 3.65, "-1": 6.19, "-2": 8.96}, "formation_energy_with_fermi_level_in_mid_gap_eV": 3.65, "growth_for_these_energies": {"favours_the_defect": "most", "chemical_potentials_from_elements_at_0_K_eV": {"O": -1.1}, "in_equilibrium_with": ["O₂ gas at 1000 K and 1 bar"]}, "opposite_growth": {"chemical_potentials_from_elements_at_0_K_eV": {"O": -3.27}, "in_equilibrium_with": ["elemental Zn", "solid ZnO from the Materials Project"], "adds_to_formation_energy_eV": 2.17}, "unpaired_electrons": {"0": 0, "-1": 1, "-2": 0}, "capture_of_a_carrier": {"charge_before": -1, "captures": "hole", "zero_phonon_line_eV": 2.54, "relaxation_energy_eV": 1.94, "mean_phonon_energy_meV": null, "huang_rhys_factor": null, "classical_barrier_to_nonradiative_capture_eV": null, "emission_peak_if_radiative_eV": null, "emission_width_at_300_K_eV": null}}, "ground_state": {"method": "r²SCAN", "program": "our DFT code", "energy_above_hull_meV_per_atom": 57, "magnetic_order": "none"}, "notes_on_the_results": {"notes": ["Aligned by the mean electrostatic potential, HSE06's valence-band top lies 0.99 eV below r²SCAN's, and its conduction-band bottom 0.32 eV above r²SCAN's, whose gap is 2.06 eV with the supercell's settings. Unless it is said below, a deep level stays put while those edges move, so its depth changes by that edge's shift.", "At a charge of −2, it has 3 Ga at 1.82 to 2.00 Å and 1 O at 2.20 Å. At a charge of −1, with one unpaired electron and 79% of the atoms' spin on two O, it has 3 Ga at 1.93 to 2.23 Å, 2 O at 2.08 to 2.27 Å and 1 Zn at 2.20 Å, and one O atom has moved 1.2 Å away from it. At a charge of 0, it has 1 O at 1.45 Å.", "These energies put the crystal 3 meV per atom above its competing phases of other formulas, which is within the functional's error, so it is taken as level with them, which narrows the chemical potentials' range or fixes them. From its element at 0 K, whatever else that would form, it costs 1.10 eV less.", "At a charge of −1 the defect can capture a hole from the valence-band top, which frees 2.54 eV. The atoms then rearrange, by 13.1 amu^½ Å in mass-weighted distance, and give 1.94 eV to phonons, so the emission peaks at 0.60 eV. Of that relaxation, 0.26 eV is the correction for the cell's size, mostly for the ions' polarisation beyond it. The motion and its forces are only those within the cell. An atom moves by 1.5 Å or more, so that distance is too long if a like site lies nearer. By the forces that set off that motion, the phonons' mean energy is 24 meV, and so the Huang–Rhys factor is 82. That makes the band 0.50 eV wide at half its height in the cold, and 0.77 eV at 300 K. The two states' parabolas cross 0.05 eV up, which is the classical barrier to capture without light. Any error in HSE06's gap passes into these energies. One pair of parabolas doesn't describe so long a move, so the phonons' energy, the Huang–Rhys factor and the barrier can't be trusted. By these energies so much of what the capture frees goes to phonons that it would hardly give light, so its peak and width are only for information. The hole is taken from its band's edge, though by this method it first traps itself in this crystal, by 0.33 eV, which would lower the zero-phonon line by as much. In our tests in GaN, this method's emission peaks were 0.15 to 0.9 eV too low.", "No run was made at a positive charge, since the search stops where PBEsol shows no level of the defect's own for more holes, so such a state isn't ruled out. Not every starting structure settled in the search for a distortion that traps a hole at a charge of −2, so a lower state at a charge of −1 may have been missed.", "These further numbers aren't settled. At a charge of −1 the search for a trapped hole found one that is bound by 2.57 eV, but without the hole that structure relaxes in PBEsol to 0.38 eV below the counted one at −2.", "The charge −1 is stable by only 0.11 eV, which is within this method's error, so it may not be stable at all. Each charge's spin was chosen at a k-point that splits degenerate levels, and in PBEsol unless another came close there, so a higher one may be the true one. Only its likeliest places were calculated, so a lower one may have been missed. Only the nearest neighbours are listed, so longer bonds may be left out. HSE06 often makes so wide a gap too narrow, by a few tenths of an eV or, in the widest, by over 2 eV, so levels may lie further from one edge or both than is given, and one just inside the true gap may be missed. The edges' error also passes into the formation energies of charged states, and of those with a shallow or localised carrier.", "The remaining notes are on the crystal's structure and ground state.", "The crystal lies 57 meV per atom above another structure of this formula, one from the Materials Project in space group Fd-3m."], "on_the_method": {"known_error": "This sort of defect wasn't checked systematically, but donors' levels deeper than 0.1 eV were 0.4 eV from measured ones on average, and anion vacancies' 0.6 eV; formation energies were 0.5 eV off for Schottky and Frenkel pairs, nearly all in halides, and a like calculation of neutral oxygen vacancies was 0.8 eV off."}}, "run_times": {"this_property": ["Our DFT code, r²SCAN single point (14 atoms, 4×4×4 k-mesh): 8 s on 4 vCPUs (AMD EPYC).", "Our DFT code, HSE06 single point (14 atoms, 4×4×4 k-mesh): 16 s on 16 vCPUs (AMD EPYC).", "Our DFT code, r²SCAN single point with band energies (14 atoms, 5×5×5 k-mesh, bands at 4 k-points): 12 s on 4 vCPUs (AMD EPYC).", "Our DFT code, r²SCAN DFPT Γ-point phonons, permittivity and Born charges with their ground state (14 atoms, 5×5×5 k-mesh, further k-points of its own for the field's response): 43 s on 16 vCPUs (AMD EPYC).", "pydefect, finite-size charge corrections, 18 runs: 2 to 4 s each on 4 vCPUs, summing to 50 s.", "Its runs, timed or not, include those on the perfect crystal, and any on an element, but not those behind its hull of competing phases."]}}